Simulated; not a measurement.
{"material": "amorphous SiO₂/largely crystalline HfO₂ with an oxide layer of 75% Li and 25% Mo", "family": "dipole layers between amorphous silica and largely crystalline hafnia", "design": {"dopant": "Mo", "codopant": "Li", "share": 75}, "added_cations_1e14_per_cm2": {"Li": 5.44, "Mo": 1.81}, "method": "Learned potentials made this structure. NEP89 quenched the two films, and PET-MAD relaxed them, and then, with every mass set to 25 u, melted the middle of the stack at 5000 K, held it at 3200 K for 4.5 ps, cooled it to 1400 K in 9 ps and then to 100 K, and relaxed it. r²SCAN at 500 eV (PAW, Γ point, dipole correction) then relaxed it for up to 12 steps, towards 0.12 eV/Å. Atoms tagged 0 stayed where the potentials put them, and those tagged 2 moved as one body. The undoped stacks' and crystalline oxides' values were calculated beforehand in the DFT code, with the same PAW files. A threshold shift is the vacuum step of a blank, which is the same stack with a layer of HfO₂, less this stack's.", "check_against_measurements": "This method missed its check: for six elements, differences between mean shifts were 0.32 V off, where 0.25 was allowed and predicting no change gives 0.44. That supports a large change's direction, and not its size. The other quantities are unchecked. No measured shift was compared for Li. No measured shift was compared for Mo.", "limits": "There is no silicon channel, gate metal or fixed charge, and the layer was put at the interface by hand. The potentials have no explicit long-range electrostatics. PET-MAD's energies favour large dipoles more than r²SCAN's do, so it probably exaggerates differences between layers. The slab's free faces can set its gap. The melt's height is fixed by an assumed volume for each oxide, which the added thickness mostly repeats.", "note": "This is one small glass. Its step scatters from glass to glass by 0.6 to 1.2 V, depending on the layer, so only the mean of many is a prediction. A state's shares are as the DFT code divides it among the atoms, and another division would give other shares.", "zero_of_the_shifts": "The blank only adds HfO₂ to HfO₂, which should shift nothing, yet its vacuum step lies 0.26 ± 0.05 V from that of the stack with no layer, for an unknown cause. So the zero of these shifts is unsure by about that much, and those from the blank were mostly more negative than the measured ones.", "threshold_shift_of_all_cells_V": {"mean": -0.818, "standard_error": 0.082, "cells": 128, "mean_from_the_stack_with_no_layer": -0.553}, "r2SCAN": {"vacuum_step_hafnia_less_silica_eV": -0.229, "slab_gap_eV": 2.378, "highest_filled_state_shares": {"Si": 0.0, "O": 0.96, "Hf": 0.03, "Li": 0.0, "Mo": 0.01}, "lowest_empty_state_shares": {"Si": 0.01, "O": 0.41, "Hf": 0.01, "Li": 0.02, "Mo": 0.55}, "threshold_shift_V": -1.746, "largest_force_left_eV_per_angstrom": 0.106, "dopants": {"Li": {"effective_coordination_number": 3.19, "oxygen_bond_angstrom": 1.951, "share_of_its_oxygens_on_Si": 0.56, "share_of_its_oxygens_on_Hf": 0.44}, "Mo": {"effective_coordination_number": 3.69, "oxygen_bond_angstrom": 1.765, "share_of_its_oxygens_on_Si": 0.12, "share_of_its_oxygens_on_Hf": 0.38}}, "Si_O_Si_bridges": 43, "oxygens_on_one_Si": 10, "O_O_bonds": 0}, "structure_from_the_learned_potentials": {"cell_angstrom": [10.5, 10.5, 29.0], "elements": "Si Si O O O Si O Si Si O O Si O O Si O O O O O O Si O O Si Si Si Si O O O Si O O O O Si O Si O O O O O Si O O O Si O O Si O Si O O Si O O O Si O Si O O O O O Si O Si O O O O Hf O Hf O Hf O O Hf O Hf Hf O O Hf O O O Hf O Hf O Hf O O O Hf O Hf O Hf Hf O Hf O O O O O O O O O O O O Hf O O O O Hf Hf O O Hf O O O Hf Hf Hf O Hf O O Hf O O O Li O Li O O Li Mo Li O O O Li Li O O O Mo", "tags": "01101100010001111011011010111101100111011111110010010011101000001100010021211111222212222112121221111122111221211121212122121212122221222111221111111111111111111", "positions_angstrom": [[5.265, 9.789, 6.545], [7.523, 5.786, 9.626], [0.157, 7.093, 17.767], [4.364, 3.748, 6.95], [8.56, 5.199, 10.736], [8.641, 6.14, 16.218], [2.082, 4.79, 7.601], [4.171, 7.804, 8.559], [0.012, 1.104, 7.272], [3.117, 9.576, 12.267], [4.382, 6.175, 8.278], [0.307, 8.926, 6.281], [2.952, 1.602, 7.755], [8.275, 2.12, 13.121], [8.862, 9.256, 11.439], [4.82, 5.885, 14.696], [6.969, 7.05, 13.374], [5.263, 8.869, 7.923], [9.722, 2.868, 11.086], [8.93, 0.42, 11.127], [6.665, 4.502, 9.071], [3.522, 8.149, 11.626], [1.755, 2.915, 9.517], [0.81, 10.486, 6.384], [8.451, 1.927, 11.503], [8.231, 9.89, 6.518], [1.818, 5.614, 12.46], [6.462, 7.628, 11.942], [9.786, 5.321, 15.444], [1.214, 0.861, 12.372], [0.596, 0.721, 8.77], [6.142, 6.793, 14.812], [7.27, 5.767, 15.407], [3.448, 6.298, 5.909], [4.139, 8.991, 5.619], [7.253, 9.017, 11.674], [2.679, 0.598, 11.859], [7.156, 2.393, 10.72], [2.056, 1.378, 9.088], [2.45, 6.981, 11.832], [9.292, 8.409, 10.094], [6.825, 0.557, 15.066], [6.594, 6.756, 10.561], [4.923, 3.521, 13.656], [9.979, 4.44, 10.642], [3.741, 1.791, 12.134], [1.498, 8.148, 5.49], [10.365, 4.466, 9.077], [4.523, 4.296, 15.044], [6.758, 9.815, 5.859], [2.825, 8.132, 7.7], [6.038, 3.299, 9.97], [8.307, 6.558, 8.37], [2.994, 7.885, 6.092], [3.911, 8.205, 10.066], [2.719, 0.485, 10.203], [4.084, 3.363, 12.302], [8.932, 0.849, 6.909], [0.523, 5.194, 11.558], [9.318, 9.075, 5.591], [3.603, 5.219, 7.17], [0.397, 2.699, 7.162], [4.455, 2.186, 7.557], [5.073, 0.924, 6.72], [5.027, 3.863, 11.068], [8.727, 7.749, 16.25], [5.297, 2.321, 8.956], [10.45, 8.149, 7.699], [1.056, 3.74, 8.27], [4.926, 7.856, 12.359], [9.045, 8.014, 8.528], [8.076, 9.159, 7.951], [2.104, 5.617, 23.451], [4.51, 7.212, 18.402], [9.099, 5.617, 23.447], [9.072, 8.438, 18.259], [5.833, 8.148, 15.67], [3.704, 5.707, 19.388], [0.295, 9.595, 17.949], [7.336, 0.759, 19.323], [9.092, 2.808, 23.507], [2.098, 0.367, 23.457], [0.35, 1.659, 23.085], [0.354, 0.405, 21.501], [9.191, 3.321, 17.921], [9.106, 9.496, 21.987], [9.104, 0.368, 23.458], [0.35, 3.131, 21.698], [3.851, 6.907, 23.083], [2.954, 4.133, 15.378], [8.32, 5.262, 17.593], [5.601, 8.057, 23.51], [7.54, 5.809, 19.444], [5.597, 0.366, 23.443], [1.964, 8.254, 17.768], [7.359, 0.4, 21.501], [2.102, 4.244, 21.979], [9.112, 4.378, 19.795], [1.993, 4.514, 19.956], [5.453, 1.731, 19.617], [5.274, 3.112, 18.014], [4.124, 1.512, 17.458], [9.097, 4.242, 21.981], [7.337, 5.653, 21.501], [0.406, 5.778, 19.341], [3.804, 0.493, 19.337], [9.47, 1.679, 18.984], [5.594, 4.247, 21.983], [2.104, 2.809, 23.508], [7.132, 7.478, 18.465], [2.101, 8.059, 23.509], [7.41, 9.987, 17.79], [2.165, 9.639, 19.861], [2.059, 1.594, 19.166], [7.356, 8.377, 21.698], [0.514, 4.324, 17.708], [5.597, 5.615, 23.461], [9.02, 9.798, 19.883], [3.839, 0.398, 21.496], [9.508, 0.003, 14.855], [5.602, 9.488, 21.98], [5.594, 2.807, 23.508], [3.72, 9.642, 17.689], [3.852, 8.374, 21.69], [5.597, 9.705, 19.701], [3.846, 1.658, 23.077], [1.418, 5.298, 15.85], [3.848, 3.121, 21.682], [5.72, 4.74, 19.667], [7.351, 6.906, 23.085], [0.354, 8.377, 21.688], [0.356, 5.654, 21.496], [7.344, 3.127, 21.688], [0.498, 0.413, 19.435], [0.354, 6.911, 23.079], [2.103, 9.495, 21.981], [3.856, 5.65, 21.499], [5.661, 8.665, 17.786], [8.822, 2.601, 15.916], [9.719, 8.904, 12.708], [7.347, 1.661, 23.079], [9.106, 8.057, 23.51], [2.409, 6.771, 16.548], [7.291, 2.589, 18.184], [5.35, 9.791, 14.58], [9.206, 6.999, 19.767], [8.37, 4.375, 14.502], [3.936, 0.547, 14.754], [1.377, 5.888, 13.949], [0.218, 1.124, 10.891], [8.353, 1.269, 14.802], [9.144, 8.498, 14.482], [3.673, 4.276, 18.072], [2.065, 6.973, 19.412], [1.675, 1.675, 16.093], [0.58, 10.001, 13.471], [2.079, 3.31, 18.45], [5.551, 3.696, 16.129], [2.819, 4.353, 12.285], [1.989, 9.482, 15.94], [2.928, 0.51, 16.164]]}, "structure_after_r2SCAN": {"cell_angstrom": [10.5, 10.5, 29.0], "elements": "Si Si O O O Si O Si Si O O Si O O Si O O O O O O Si O O Si Si Si Si O O O Si O O O O Si O Si O O O O O Si O O O Si O O Si O Si O O Si O O O Si O Si O O O O O Si O Si O O O O Hf O Hf O Hf O O Hf O Hf Hf O O Hf O O O Hf O Hf O Hf O O O Hf O Hf O Hf Hf O Hf O O O O O O O O O O O O Hf O O O O Hf Hf O O Hf O O O Hf Hf Hf O Hf O O Hf O O O Li O Li O O Li Mo Li O O O Li Li O O O Mo", "tags": "01101100010001111011011010111101100111011111110010010011101000001100010021211111222212222112121221111122111221211121212122121212122221222111221111111111111111111", "positions_angstrom": [[5.265, 9.789, 6.545], [7.547, 5.769, 9.626], [0.65, 6.609, 17.664], [4.364, 3.748, 6.95], [8.598, 5.195, 10.73], [8.991, 5.732, 16.161], [2.082, 4.79, 7.601], [4.171, 7.804, 8.559], [0.012, 1.104, 7.272], [2.975, 9.424, 12.213], [4.382, 6.175, 8.278], [0.307, 8.926, 6.281], [2.952, 1.602, 7.755], [8.421, 1.961, 13.142], [8.842, 9.203, 11.438], [5.149, 5.566, 14.748], [7.056, 6.868, 13.295], [5.263, 8.869, 7.923], [9.713, 2.809, 11.032], [8.891, 0.355, 11.076], [6.665, 4.502, 9.071], [3.536, 8.024, 11.63], [1.764, 2.914, 9.512], [0.81, 10.486, 6.384], [8.463, 1.868, 11.507], [8.231, 9.89, 6.518], [1.902, 5.461, 12.499], [6.473, 7.542, 11.949], [10.146, 4.903, 15.426], [1.198, 0.794, 12.266], [0.596, 0.721, 8.77], [6.472, 6.46, 14.794], [7.681, 5.443, 15.222], [3.448, 6.298, 5.909], [4.139, 8.991, 5.619], [7.247, 8.947, 11.71], [2.671, 0.484, 11.797], [7.156, 2.381, 10.76], [2.056, 1.378, 9.088], [2.535, 6.78, 11.759], [9.29, 8.379, 10.09], [7.212, 0.242, 15.164], [6.593, 6.724, 10.54], [5.048, 3.264, 13.613], [9.999, 4.395, 10.658], [3.768, 1.625, 12.122], [1.498, 8.148, 5.49], [10.365, 4.466, 9.077], [4.796, 3.988, 15.059], [6.758, 9.815, 5.859], [2.825, 8.132, 7.7], [6.05, 3.286, 9.979], [8.307, 6.558, 8.37], [2.994, 7.885, 6.092], [3.942, 8.169, 10.075], [2.747, 0.435, 10.143], [4.126, 3.193, 12.314], [8.932, 0.849, 6.909], [0.548, 5.056, 11.654], [9.318, 9.075, 5.591], [3.603, 5.219, 7.17], [0.397, 2.699, 7.162], [4.455, 2.186, 7.557], [5.073, 0.924, 6.72], [5.003, 3.793, 11.069], [9.133, 7.337, 16.245], [5.297, 2.321, 8.956], [10.45, 8.149, 7.699], [1.056, 3.74, 8.27], [4.944, 7.797, 12.386], [9.045, 8.014, 8.528], [8.076, 9.159, 7.951], [2.569, 5.156, 23.43], [5.044, 6.748, 18.462], [9.565, 5.156, 23.426], [9.543, 7.982, 18.242], [6.267, 7.782, 15.717], [4.173, 5.248, 19.379], [0.739, 9.146, 17.947], [7.802, 0.326, 19.301], [9.558, 2.347, 23.486], [2.564, -0.094, 23.436], [0.816, 1.198, 23.064], [0.82, -0.056, 21.48], [9.624, 2.921, 17.909], [9.571, 9.035, 21.966], [9.57, -0.093, 23.437], [0.815, 2.67, 21.677], [4.317, 6.446, 23.062], [3.224, 3.885, 15.416], [8.64, 4.839, 17.521], [6.066, 7.596, 23.489], [7.98, 5.381, 19.426], [6.062, -0.094, 23.422], [2.444, 7.878, 17.789], [7.824, -0.061, 21.479], [2.568, 3.784, 21.958], [9.549, 3.944, 19.746], [2.447, 4.049, 19.929], [5.904, 1.3, 19.573], [5.737, 2.683, 17.951], [4.599, 1.076, 17.402], [9.562, 3.781, 21.96], [7.803, 5.192, 21.48], [0.892, 5.332, 19.32], [4.266, 0.071, 19.319], [9.941, 1.25, 18.919], [6.06, 3.786, 21.962], [2.569, 2.348, 23.486], [7.614, 7.077, 18.508], [2.567, 7.598, 23.488], [7.876, 9.563, 17.785], [2.62, 9.194, 19.832], [2.516, 1.139, 19.088], [7.821, 7.916, 21.677], [0.938, 3.921, 17.68], [6.062, 5.154, 23.44], [9.489, 9.357, 19.862], [4.305, -0.063, 21.474], [9.906, -0.198, 14.843], [6.067, 9.028, 21.959], [6.059, 2.346, 23.486], [4.212, 9.209, 17.696], [4.318, 7.913, 21.669], [6.064, 9.273, 19.706], [4.312, 1.197, 23.056], [1.75, 5.111, 15.901], [4.314, 2.66, 21.661], [6.191, 4.275, 19.649], [7.816, 6.446, 23.064], [0.82, 7.916, 21.667], [0.821, 5.194, 21.475], [7.809, 2.666, 21.667], [0.945, -0.024, 19.417], [0.82, 6.45, 23.058], [2.568, 9.034, 21.96], [4.321, 5.19, 21.478], [6.12, 8.238, 17.832], [9.165, 2.331, 15.865], [9.726, 8.845, 12.683], [7.812, 1.2, 23.058], [9.572, 7.596, 23.489], [2.96, 6.447, 16.562], [7.747, 2.146, 18.144], [5.848, 9.4, 14.668], [9.701, 6.541, 19.716], [8.801, 3.936, 14.468], [4.402, 0.065, 14.688], [1.624, 5.814, 14.012], [0.176, 0.983, 10.798], [8.683, 1.005, 14.776], [9.429, 8.268, 14.524], [4.137, 3.821, 18.063], [2.536, 6.524, 19.386], [2.195, 1.29, 15.957], [0.693, 9.858, 13.321], [2.52, 2.879, 18.37], [5.882, 3.321, 16.05], [2.842, 4.155, 12.345], [2.439, 9.097, 15.986], [3.415, 0.104, 16.117]]}, "run_times": ["melt and quench of 2 cells with the learned potential PET-MAD, 64 runs (161 atoms): 2,026 to 5,312 s each on 4 vCPUs (AMD EPYC, Intel Xeon).", "r²SCAN relaxation, 128 runs (161 atoms): 101 to 1,311 s each on 16 vCPUs (AMD EPYC, Intel Xeon).", "HSE06 single point, 4 runs (161 atoms): 416 to 1,036 s each on 16 vCPUs (AMD EPYC, Intel Xeon)."]}